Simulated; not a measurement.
{"formula": "VSi2", "space_group": "Fddd", "property": "electric field gradients and quadrupole couplings", "method": {"name": "r²SCAN", "program": "dft", "known_error": "In our tests on 74 crystals, 83 quadrupole couplings of various elements lay typically 10% from the measured ones, and within 25% four times in five, though small ones can be far off."}, "notes": ["The gradients are for atoms at rest. Vzz is the tensor's principal value of largest size. A coupling is the size of eQVzz/h, for the isotope's tabulated quadrupole moment Q (Stone, IAEA, INDC(NDS)-0833, 2021)."], "caution": "Some of these results are doubtful; see the notes after them.", "values": {"sites": {"V": {"Vzz_1e21_V_per_m2": -3.12, "asymmetry": 0.49, "Vzz_axis": "along a", "isotope": "51V", "quadrupole_coupling_size_MHz": 3.92, "highest_NQR_line_MHz": 0.819}, "Si": {"Vzz_1e21_V_per_m2": -2.38, "asymmetry": 0.19}}}, "structure": {"origin_choice": 2, "cell": {"a": 4.507, "b": 7.959, "c": 8.366}, "sites": [["V", "8a", 0.125, 0.125, 0.125], ["Si", "16f", 0.125, 0.4647, 0.125]], "relaxed_in": "r²SCAN", "starting_structure": "a calculated one from the Alexandria database"}, "ground_state": {"method": "r²SCAN", "program": "dft", "energy_above_hull_meV_per_atom": 25, "magnetic_order": "none"}, "notes_on_the_results": {"notes": ["By Löwdin's projections, V's d orbitals hold 4.26 electrons, and dxy + dx²−y² − (dxz + dyz)/2 − dz² is −0.16, with z along the axis of Vzz. These counts move charge from anions to cations, so they compare only between sites with like neighbours, and to about 0.03 electron. A positive imbalance makes Vzz more positive, but uneven p orbitals, which aren't counted, often outweigh it.", "At Si, a coarser mesh of k-points may change the gradient by up to a quarter, or by 0.04 × 10²¹ V/m² where it is small.", "The remaining notes are on the crystal's structure and ground state.", "The crystal lies 25 meV per atom above another structure of this formula, a measured one (COD 1532198) in space group P6_222."]}, "run_times": {"this_property": ["r²SCAN single point with electric field gradients, 2 runs (6 atoms): 5 s (14×14×14 k-mesh) and 10 s (5,184 k-points) on 16 vCPUs (AMD EPYC).", "r²SCAN single point (6 atoms, 1,215 k-points): 13 s on 4 vCPUs (AMD EPYC).", "Together these used 4.9 vCPU-minutes."]}}